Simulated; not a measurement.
{"formula": "YInSeS", "space_group": "P-6m2", "property": "Bader charges", "method": {"name": "r²SCAN+rVV10, with Bader's analysis of the density", "program": "our DFT code", "known_error": "In our tests on over 100 crystals, our DFT code's and VASP's mean charges of an element differed by 0.01 e in the median, and by about 0.3 e at most, in perchlorates, where our DFT code's match a calculation with all the electrons."}, "notes": ["A Bader charge is not an oxidation state: in a salt it's usually smaller, and in an alloy it also counts how the atoms share the space.", "Our own script averages the atoms' charges, and gives any maximum of the density on a bond between two like atoms of a non-metal or metalloid to those atoms."], "caution": "The crystal's structure or ground state is in some doubt; see the notes after the results.", "values": {"mean_charges_e": {"Y": 1.97, "In": 0.67, "Se": -1.28, "S": -1.36}, "mean_basin_volumes_Å3": {"Y": 14.8, "In": 28.3, "Se": 33.0, "S": 30.2}}, "structure": {"cell": {"a": 4.017, "c": 15.207}, "sites": [["Y", "2g", 0, 0, 0.2426], ["In", "1c", "1/3", "2/3", 0], ["In", "1f", "2/3", "1/3", 0.5], ["Se", "2h", "1/3", "2/3", 0.3517], ["S", "2i", "2/3", "1/3", 0.1453]], "relaxed_in": "r²SCAN+rVV10", "starting_structure": "a calculated one from the Open Quantum Materials Database"}, "ground_state": {"method": "r²SCAN+rVV10", "program": "our DFT code", "energy_above_hull_meV_per_atom": 73, "magnetic_order": "none"}, "notes_on_the_results": {"notes": ["The remaining notes are on the crystal's structure and ground state.", "At its size, the gap in r²SCAN+rVV10 is typically 20 to 40% too narrow, by our tests, and can be under half the real one."]}, "run_times": {"this_property": ["Our DFT code, r²SCAN+rVV10 single point with Bader charges (8 atoms, 243 k-points): 19 s on 4 vCPUs (AMD EPYC)."]}}